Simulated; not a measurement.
{"formula": "SrPb2Br6", "space_group": "C2/m", "property": "orbital make-up of the electronic states", "method": {"name": "r²SCAN+rVV10, with Löwdin's projections of the states", "program": "our DFT code", "known_error": "In our tests on 61 crystals, our DFT code and VASP agreed within 0.05 eV on a centre and 1 point on a share nine times in ten, but another choice of orbitals often changes a share by 10 to 60% of itself, and typically moves a centre by 0.1 eV, or by 0.3 for an early metal's d and 0.7 for a metal's p."}, "notes": ["Our DFT code projects the states on free atoms' orbitals, made orthogonal by Löwdin's method, and our own script averages over energy, so counts and shares are approximate.", "A shell's centre is the mean energy of the middle 80% of its filled states, over all its element's atoms, and its marks are the means around their 10% and 90% points. Its count includes its share of the bonds, so a formally empty shell has one too.", "Energies are from the valence-band top, and states are counted down to −17 eV. A shell may have gaps between its marks, so its centre is a mean and needn't be a level. Weight in a distant band can pull a mark far out, and the centre too.", "The shares of the highest filled and the lowest empty state are means over any states that are degenerate with them. Those within 0.3 eV can differ, since a flatter band nearby can outweigh that state.", "The rest of the states lies in shells that aren't named, such as most elements' outer s, or in no orbital, as between the atoms. Most metals' empty p shells aren't projected on, so their neighbours' counts and shares take in part of that weight.", "The empty d shell of Sr is projected on for the shares, and not for the counts.", "The d shell of Sr is wide enough to take in part of the neighbours' states, so its weight in the filled states can be too high.", "These states are calculated without spin–orbit coupling, which would split Br 4p and Pb 6p.", "The remaining notes are on the crystal's structure and ground state.", "Without spin–orbit coupling, the gap in r²SCAN+rVV10 of a halide of Tl or Pb is typically about 10% too narrow.", "With spin–orbit coupling a gap in r²SCAN+rVV10 is usually too narrow, so it needn't be nearer the real one than the gap without."], "caution": "The crystal's structure or ground state is in some doubt; see the notes after the results.", "structure": {"cell": {"a": 17.854, "b": 4.531, "c": 7.722, "beta": 87.38}, "sites": [["Sr", "2a", 0, 0, 0], ["Pb", "4i", 0.3517, 0, 0.5938], ["Br", "4i", 0.1577, 0, 0.143], ["Br", "4i", 0.1878, 0, 0.656], ["Br", "4i", 0.52, 0, 0.7382]], "relaxed_in": "r²SCAN+rVV10", "starting_structure": "a calculated one from the Alexandria database"}, "values": {"filled_shells": {"Pb 6s": {"electrons_per_atom": 2.0, "centre_eV": -6.15, "lower_mark_eV": -7.3, "upper_mark_eV": -0.4}, "Pb 6p": {"electrons_per_atom": 1.4, "centre_eV": null, "lower_mark_eV": null, "upper_mark_eV": -1.3}, "Br 4p": {"electrons_per_atom": 5.5, "centre_eV": -1.38, "lower_mark_eV": -2.6, "upper_mark_eV": -0.4}}, "shares_within_0.3_eV_of_the_valence_band_top_percent": {"Br 4p": 83, "Pb 6s": 14, "Pb 6p": 1, "Sr 4d": 1, "the rest": 1}, "shares_within_0.3_eV_of_the_conduction_band_bottom_percent": {"Pb 6p": 76, "Br 4p": 6, "Sr 4d": 3, "the rest": 14}, "shares_of_the_highest_filled_state_percent": {"Br 4p": 82, "Pb 6s": 16, "Pb 6p": 1, "the rest": 1}, "shares_of_the_lowest_empty_state_percent": {"Pb 6p": 77, "Sr 4d": 5, "Br 4p": 2, "the rest": 15}}, "ground_state": {"method": "r²SCAN+rVV10", "program": "our DFT code", "energy_above_hull_meV_per_atom": 30, "magnetic_order": "none"}, "notes_on_the_results": {"notes": ["Part of Pb 6p lies far down, among the s bands, which pull its lower mark down to −13.6 eV, and can pull its centre too, which comes out at −3.44 eV, so neither is given as a value.", "The remaining notes are on the crystal's structure and ground state.", "The crystal's relaxation moved far from the starting structure.", "The crystal's strongest bonds, judged by their lengths, formed layers before its relaxation, and now form a three-dimensional network."]}, "run_times": {"this_property": ["Our DFT code, r²SCAN+rVV10 single point with density of states, 2 runs (9 atoms, 144 k-points, 1,352-point k-mesh for the density of states): 55 s each on 16 vCPUs (Intel Xeon).", "Of these, the runs added for the analysis of the shells (methods run: r²SCAN+rVV10) used 15 vCPU-minutes.", "Of these, the runs added for the analysis of the band edges (methods run: r²SCAN+rVV10) used 15 vCPU-minutes.", "A calculation may also rest on runs that weren't added for it."]}}